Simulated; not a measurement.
{"title": "SiH₃* + H* → SiH₄(g), at two neighbouring top atoms (Al–SiH₃ and Al–H) on otherwise H-covered AlN(0001)", "sort": "recombinative desorption", "process": "epitaxy on AlN from the vapour, or its doping, pretreatment or contamination", "equation": "SiH₃* + H* → SiH₄(g)", "surface": "H-covered AlN(0001): the face that ends in Al. Three top atoms in four bear H, except at the reacting site. The site is two neighbouring top atoms (Al and Al), of which the first bears SiH₃ and the second H. In the equation, * marks a group on the surface.", "series": [{"series": "recombinative desorption, as the reaction changes (crystal: AlN; face: (0001); cover of the other sites: H; site: two neighbouring top atoms)", "what_changes": "the reaction", "here": "SiH₃* + H* → SiH₄(g), at two neighbouring top atoms (Al–SiH₃ and Al–H), with one top atom in four uncovered"}, {"series": "recombinative desorption, as the crystal changes (reaction: SiH₃* + H* → SiH₄(g); face: (0001); cover of the other sites: H; site: two neighbouring top atoms)", "what_changes": "the crystal", "here": "AlN, at two neighbouring top atoms (Al–SiH₃ and Al–H), with one top atom in four uncovered"}, {"series": "recombinative desorption, as the face changes (reaction: SiH₃* + H* → SiH₄(g); crystal: AlN; cover of the other sites: H)", "what_changes": "the face", "here": "(0001), at two neighbouring top atoms (Al–SiH₃ and Al–H), with one top atom in four uncovered"}], "method": {"slab": "The slab has 8 atomic layers, and was built at the bulk's r²SCAN+rVV10 lattice constants. Its lowest two layers are held, as is the underside's ending of H on three dangling bonds in four and BF₃ on the fourth. The top's reconstruction and cover were chosen, and weren't tested against others. For this record DFT relaxed all but the 45 held atoms of the slab's 129 (Al₄₈B₃SiN₄₈H₂₀F₉), in a periodic cell of 10.75 by 10.75 Å at 120° (1.00 nm²) that is 27.5 Å high.", "dft": "Plane-wave PAW DFT in our DFT code, with a cutoff of 570 eV (around which the plane waves fade out), a 2×2 mesh of k-points shifted from Γ by 0.5 and 0.5 of a step, Gaussian smearing of 0.02 eV and a dipole correction. Each gas is one molecule in a box, at the same cutoff. Structures were converged on r²SCAN+rVV10's own forces, to 0.03 eV/Å unless a doubt says otherwise, by our optimiser, in which a learned potential only chooses the next point. Each energy is then a single point with a search for lower electronic states, magnetic ones included. The values in HSE06-D3(BJ), rev-vdW-DF2, RPBE and ωB97M-V are such single points on r²SCAN+rVV10's structures, and not those methods' own minima or saddles. RPBE has no dispersion term, so can put a state that dispersion binds, as it does a large adsorbed molecule, far too high.", "search": "Paths were searched with the potential PET-MAD (PET-MAD-S 1.6, learned from r²SCAN without spin), with D3(BJ) added. From 1 choice of reacting atoms it relaxed 283 poses with the bonds half made, tried to climb from 2 of them to saddles, and drove the bonds from 30 other starts, and found 8 paths, repeats included. One of the lowest paths was then tried in DFT. A path, or another reaction altogether, may exist.", "zero_point_terms": "They are harmonic, from the vibrations of 12 atoms at and around the reacting bonds, with all the others held. Each is for r²SCAN+rVV10's own states, and needn't suit a method whose value is between others."}, "known_errors": ["This sort of step missed our check against measurements. Against 6 measured barriers to the desorption of H₂ from Si, Ge and diamond, and of HCl and HBr from Ge, with zero-point terms added and the lowest of our mechanisms for each, r²SCAN+rVV10 was off by 0.33 eV on average (15% of their mean size), and too high in 4. On the same structures the error was 0.34 eV (15%) in HSE06-D3(BJ), 0.43 eV (19%) in rev-vdW-DF2, 0.49 eV (21%) in RPBE. Of 8 differences over 0.3 eV between those cases, r²SCAN+rVV10 had the right sign in 8, and was off by 0.63 eV (39%) on average. Most of the references rest on desorption peaks with an assumed prefactor, and are uncertain by about 15%. The largest misses, on diamond, are each for one mechanism. ", "In 94 random steps of this kind, a second search with two to four times the tries found a path more than 0.1 eV lower, or one with no barrier, in 6, where barriers averaged 1.0 eV. Six slower ones hadn't ended, and neither search can find a mechanism that wasn't among its routes.", "On our structures, mostly of non-metals, VASP's single points repeated 133 of r²SCAN+rVV10's barriers to 0.008 eV on average (1% of their mean size), and 159 reaction energies to 0.012 eV (1%). A finer k-mesh moved such values by under 0.01 eV on average (under 1%), and by 0.17 eV at most.", "Energies are electronic ones, extrapolated to no smearing, with no zero-point, thermal or entropy terms and no spin–orbit coupling. They hold for this slab and coverage, and the slab's size wasn't varied for this case."], "reacting_bonds": {"where_the_product's_search_began": "the two groups join and leave", "bonds_to_form": ["Si126–H125"], "bonds_to_break": ["Al6–Si126", "Al3–H125"]}, "outcome": "No path for this step was found, so the barrier is unknown. One search ended thus: “It reacted in another way first.” The product is the lowest that a separate search with the potential found, relaxed by DFT.", "values": [{"quantity": "barrier", "definition": "No path was found.", "eV": null}, {"quantity": "reaction energy", "definition": "The energy of the products apart less that of the surface before the step. It's negative where the step releases energy. The surface after is the lowest of 2 relaxed forms.", "eV": {"r²SCAN+rVV10": 3.03, "HSE06-D3(BJ)": 3.37, "rev-vdW-DF2": 2.85, "RPBE": 2.24, "ωB97M-V": 3.38}, "agreement": "The slab's 4 methods with dispersion agree on the sign, and span 0.53 eV, or 17% of r²SCAN+rVV10's value. RPBE, without dispersion, has the same sign as r²SCAN+rVV10.", "zero_point_term_to_add_eV": {"r²SCAN+rVV10": -0.07}}], "states": {"about": "All of these are r²SCAN+rVV10's, unless a key names another method. An atom's number is its place in the cell, and a bonded neighbour is any atom within about 1.3 times the sum of the covalent radii, which at a saddle can be a mere contact. Energies count from the surface before the step, with any arriving gas far away. Stiff vibrations are the harmonic ones above 1300 cm⁻¹, of the atoms around the reacting bonds alone. Atoms' moments are Hirshfeld's. A slab's gap and edges are those of the whole thin slab at its k-points, surface states and underside included, so they aren't the material's own. Those points omit Γ, so they can overstate even the slab's gap, and serve only to compare states. Where a molecule has no bound empty level, its LUMO is a state of its box. The dipole is the whole cell's, and is positive where its positive end is on top.", "in_order": [{"state": "the surface before the step", "is": "a minimum", "energy_eV": 0.0, "lengths_Å": {"Si126–H125": 3.69, "Al6–Si126": 2.51, "Al3–H125": 1.59}, "stiff_vibrations_per_cm": [1611, 1905, 2244, 2258], "bonded_neighbours_Å": {"Al3": "H125 1.59, N17 1.91, N13 1.92, N15 1.92", "Al6": "N17 1.90, N20 1.91, N16 1.93, Si126 2.51", "H125": "Al3 1.59", "Si126": "H128 1.48, H129 1.48, H127 1.63, Al6 2.51"}, "bader_charges_e": {"Al3": 2.44, "Al6": 2.39, "H125": -0.75, "Si126": 1.38}, "gap_eV": {"r²SCAN+rVV10": 3.92, "HSE06-D3(BJ)": 4.62}, "band_edges_from_the_vacuum_eV": {"r²SCAN+rVV10": {"highest_filled": -7.5, "lowest_empty": -3.59}, "HSE06-D3(BJ)": {"highest_filled": -7.92, "lowest_empty": -3.31}}, "dipole_e_Å": -0.03}, {"state": "the surface after the step", "is": "a minimum", "bonded_neighbours_Å": {"Al3": "N17 1.90, N13 1.90, N15 1.97", "Al6": "N17 1.89, N16 1.90, N20 1.96"}, "bader_charges_e": {"Al3": 1.91, "Al6": 1.92}, "moments_muB": {"cell": 0.0, "Al3": 0.32, "Al6": -0.32}, "gap_eV": {"r²SCAN+rVV10": 1.38, "HSE06-D3(BJ)": 1.77}, "band_edges_from_the_vacuum_eV": {"r²SCAN+rVV10": {"highest_filled": -5.58, "lowest_empty": -4.2}, "HSE06-D3(BJ)": {"highest_filled": -5.69, "lowest_empty": -3.93}}, "dipole_e_Å": -0.17}, {"state": "the leaving gas", "is": "a molecule of SiH₄", "lengths_Å": {"Si126–H125": 1.48}, "stiff_vibrations_per_cm": [2240, 2242, 2243, 2244], "bonded_neighbours_Å": {"H125": "Si126 1.48", "Si126": "H127 1.48, H125 1.48, H128 1.48, H129 1.48"}, "bader_charges_e": {"H125": -0.69, "Si126": 2.77}, "homo_lumo_gap_eV": {"r²SCAN+rVV10": 8.81, "HSE06-D3(BJ)": 9.02}}]}, "structures": {"about": "Positions in Å of the reacting groups and the atoms that hold them, with the vacuum along +z. The slab is periodic in its plane, so two bonded atoms may be printed a cell apart. The minima and saddles are r²SCAN+rVV10's.", "the surface before the step": "Al3 0.92 1.57 16.16; Al6 3.56 3.17 16.14; Al10 3.58 6.16 16.02; N13 1.77 0.00 15.46; N15 -0.88 1.54 15.48; N16 4.46 1.58 15.52; N17 1.79 3.11 15.45; N20 4.51 4.66 15.42; H125 1.02 1.58 17.75; Si126 3.50 4.23 18.42; H127 3.50 5.74 17.81; H128 2.34 4.31 19.33; H129 4.73 4.34 19.24", "the surface after the step": "Al3 1.04 1.56 16.14; Al6 3.50 2.98 16.14; Al10 3.56 6.19 15.76; N13 1.77 -0.03 15.41; N15 -0.83 1.55 15.53; N16 4.52 1.56 15.40; N17 1.77 3.14 15.39; N20 4.45 4.60 15.53"}, "run_times": ["relaxations with the learned potential PET-MAD and D3(BJ) (129 atoms): 106 s on 8 vCPUs (AMD EPYC).", "search for the step's paths with the learned potential PET-MAD and D3(BJ), 2 runs (129 atoms): 3,665 to 8,997 s each on 16 vCPUs (AMD EPYC, Intel Xeon).", "r²SCAN+rVV10 relaxation in our DFT code, with the learned potential PET-MAD choosing the steps, 4 runs (124 to 129 atoms): 85 to 1,169 s each on 16 vCPUs (Intel Xeon).", "r²SCAN+rVV10 single point in our DFT code, with a search for lower electronic states, 5 runs (124 to 129 atoms): 216 to 1,400 s each on 16 vCPUs (AMD EPYC 9755, Intel Xeon, Intel Xeon Platinum 8488C).", "r²SCAN+rVV10 search for saddles and their ends in our DFT code, with the learned potential PET-MAD choosing the steps, 2 runs (129 atoms): 8,220 to 27,048 s each on 16 vCPUs (AMD EPYC, Intel Xeon).", "search for the lowest product with the learned potential PET-MAD and D3(BJ) (129 atoms): 277 s on 16 vCPUs (AMD EPYC).", "r²SCAN+rVV10 relaxation of a molecule in our DFT code, with the learned potential PET-MAD choosing the steps (5 atoms): 17 s on 8 vCPUs (Intel Xeon).", "r²SCAN+rVV10 single point of a molecule in our DFT code, with a search for lower electronic states (5 atoms): 30 s on 8 vCPUs (Intel Xeon).", "rev-vdW-DF2 single point of a molecule in our DFT code, with a search for lower electronic states (5 atoms): 42 s on 8 vCPUs (Intel Xeon).", "RPBE single point of a molecule in our DFT code, with a search for lower electronic states (5 atoms): 28 s on 8 vCPUs (Intel Xeon).", "HSE06-D3(BJ) single point of a molecule in our DFT code, with a search for lower electronic states (5 atoms): 16 s on 8 vCPUs (AMD EPYC).", "ωB97M-V single point of a molecule in our DFT code, with a search for lower electronic states (5 atoms): 171 s on 8 vCPUs (Intel Xeon).", "rev-vdW-DF2 single point in our DFT code, with a search for lower electronic states, 2 runs (124 to 129 atoms): 131 to 411 s each on 16 vCPUs (Intel Xeon).", "RPBE single point in our DFT code, with a search for lower electronic states, 2 runs (124 to 129 atoms): 139 to 158 s each on 16 vCPUs (AMD EPYC, Intel Xeon Platinum 8488C).", "HSE06-D3(BJ) single point in our DFT code, with a search for lower electronic states, 2 runs (124 to 129 atoms): 21 to 24 s each on one H100.", "ωB97M-V single point in our DFT code, with a search for lower electronic states, 2 runs (124 to 129 atoms): 49 to 65 s each on one H100.", "r²SCAN+rVV10 force constants by finite differences in our DFT code, 2 runs (124 to 129 atoms): 2,400 to 2,783 s each on 16 vCPUs (Intel Xeon).", "r²SCAN+rVV10 force constants by finite differences in our DFT code (5 atoms): 217 s on 8 vCPUs (Intel Xeon)."]}